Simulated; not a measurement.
{"formula": "Ra4Nb3VO12", "space_group": "Im-3m", "property": "relaxed structure and formation energy", "method": {"name": "r²SCAN+U (U = 1 eV on V)", "program": "dft", "known_error": "On oxides and halides with a U in our tests, it missed measured formation enthalpies by 0.03 eV per atom and volumes by 1% on average."}, "notes": ["DFT took every step of the relaxation. No distortion of lower symmetry was looked for, except any that an order of spins or orbitals brings, so the crystal may be unstable against one.", "The values with spin–orbit coupling rest on a further run, with no atom moved and the spins started along c. All the others leave it out.", "The hull is built from a list of measured and predicted phases of these elements, in the same method. Most of those were relaxed by a learned potential and then loosely by DFT, which in a few left the potential's cell as it was.", "The energies of the metals with a U, and of O₂, F₂ and Cl₂, each have a shift that is fitted to measured formation enthalpies.", "The states at the Fermi level are averaged over about 0.1 eV.", "A label such as O1 counts that element's sites, in the structure's order.", "The formation energy is relative to bcc Ra, bcc Nb, V's fitted energy and O₂'s fitted energy.", "Our list of phases has no other structure of this formula, so none was compared.", "Nearly all the compounds of Ra from which the hull is built are copies of like elements' compounds, so a missing competing phase is likelier than usual.", "Radium has no stable isotope, so this crystal is radioactive.", "r²SCAN+U can choose the wrong magnetic order, or give one to a crystal that really has none."], "caution": "Some of these results are doubtful; see the notes after them.", "values": {"formation_energy_eV_per_atom": -3.094, "energy_above_hull_meV_per_atom": 17, "band_gap_eV": 0.0, "states_at_fermi_level_per_eV_per_atom": 0.17, "unenhanced_sommerfeld_coefficient_mJ_per_K2_per_mol_of_atoms": 0.41, "density_g_per_cm3": 8.33, "volume_Å3_per_atom": 14.22, "magnetic_order": "ferromagnetic", "kind_of_order_is_decided_in_this_method": true, "net_moment_μB_per_formula_unit": 2.0, "formation_energy_with_spin_orbit_eV_per_atom": -3.092, "band_gap_with_spin_orbit_eV": 0.0, "states_at_fermi_level_with_spin_orbit_per_eV_per_atom": 0.17, "dimensions_of_bonding": 3, "is_polar": false, "nearest_neighbours_Å": {"Nb–O": 1.98, "V–O": 2.16, "Ra–O": 2.93}, "neighbours": {"Ra": "12 O at 2.93 Å [RaO₁₂ cuboctahedron]", "Nb": "6 O (2 at 1.98 and 4 at 2.07 Å) [NbO₆ octahedron]", "V": "6 O at 2.16 Å [VO₆ octahedron]", "O1": "2 Nb at 2.07 Å (180° apart) and 4 Ra at 2.93 Å", "O2": "1 Nb at 1.98 Å, 1 V at 2.16 Å (Nb–O–V 180°) and 4 Ra at 2.93 Å"}, "shortest_distances_of_other_pairs_Å": {"Ra–Nb": 3.59, "Ra–V": 3.59}, "lowest_mixture_of_other_formulas": [{"formula": "Ra3Nb2VO9", "space_group": "P-3m1", "share_of_atoms": 0.75, "formation_energy_eV_per_atom": -3.113, "structure_is_by_analogy": true}, {"formula": "RaNbO3", "space_group": "Pm-3m", "share_of_atoms": 0.25, "formation_energy_eV_per_atom": -3.102, "structure_is_by_analogy": true}], "energy_above_that_mixture_meV_per_atom": 17}, "structure": {"cell": {"a": 8.285}, "sites": [["Ra", "8c", 0.25, 0.25, 0.25], ["Nb", "6b", 0, 0.5, 0.5], ["V", "2a", 0, 0, 0], ["O", "12d", 0.25, 0, 0.5], ["O", "12e", 0.2611, 0, 0]], "relaxed_in": "r²SCAN+U (U = 1 eV on V)", "before_relaxation": {"source": "a guess, made by putting other elements into another crystal's structure, with its cell estimated from like compounds, by learned potentials and a fit to DFT's volumes", "space_group": "Im-3m", "cell": {"a": 8.308}, "sites": [["Ra", "8c", 0.25, 0.25, 0.25], ["Nb", "6b", 0, 0.5, 0.5], ["V", "2a", 0, 0, 0], ["O", "12d", 0.25, 0, 0.5], ["O", "12e", 0.2545, 0, 0]]}}, "notes_on_the_results": {"notes": ["Through its 12 O, Ra shares faces with 6 Ra, 6 Nb and 2 V, and corners with 12 Ra. Through its 6 O, Nb shares faces with 8 Ra, and corners with 4 Nb (Nb–O–Nb 180°) and 2 V. Through its 6 O, V shares faces with 8 Ra, and corners with 6 Nb.", "The relaxed crystal is itself among the listed phases, one built by analogy with a form of Ba₄Nb₃VO₁₂.", "The V ions lie on a symmetry axis and, by a rough count from the net moment, may have their d level partly filled. Uniform strains that split it led to no clearly lower state, but no run started from a Jahn–Teller distortion that alternates from ion to ion. So r²SCAN+U could have missed a gap that needs such a distortion, or an order of the orbitals or charges.", "Occupations of the d shells' natural orbitals, out of 1 for each spin, with U = 1 eV on V: V, majority 0.91 × 3, 0.16 × 2 and minority 0.14 × 2, 0.06 × 3.", "The electrons with a U may settle in several states, and this is the lowest that a search found in this cell.", "Its Fermi level lies about 0.4 eV above a gap of about 0.3 eV, with 1 electron between them for every 20 atoms.", "The crystal comes out as a metal with its U, which suits insulators: a U favours moments, and an order of charges or orbitals that would open a gap can be missed."]}, "run_times": {"relaxation_and_ground_state": ["r²SCAN+U single point, 15 runs (20 atoms): from 22 s (3×3×3 k-mesh, spin-polarised, light settings) to 5.1 min (32 k-points, spin-polarised) on 4 vCPUs (Intel Xeon), summing to 17 min.", "r²SCAN+U single point, 6 runs (spin-polarised): from 27 s (20 atoms, 7×7×7 k-mesh) to 3.0 min (80 atoms, 32 k-points, light settings) on 16 vCPUs (Intel Xeon), summing to 8.5 min.", "r²SCAN+U single point (80 atoms, 128 k-points, spin-polarised): 7.8 min on 32 vCPUs (Intel Xeon).", "r²SCAN+U search for the lowest filling of the orbitals, 2 runs (20 atoms, 2×2×2 k-mesh, spin-polarised, light settings): 14 to 19 s each on 4 vCPUs (Intel Xeon).", "r²SCAN+U relaxation, 3 runs (20 atoms, spin-polarised): from 98 s (6×6×6 k-mesh, 6 steps) to 7.0 min (192 k-points, 10 steps) on 16 vCPUs (Intel Xeon), summing to 11 min.", "r²SCAN+U relaxation (80 atoms, 48 k-points, spin-polarised, 8 steps): 28 min on 32 vCPUs (Intel Xeon).", "r²SCAN+U single point with band energies, 3 runs (20 atoms, 8×8×8 k-mesh, spin-polarised): from 40 s (bands at 47 k-points) to 74 s (bands at 23 k-points) on 16 vCPUs (Intel Xeon), summing to 2.6 min.", "r²SCAN+U single point with density of states (20 atoms, 4×4×4 k-mesh, 8×8×8 k-mesh for the density of states, spin-polarised): 11 s on 16 vCPUs (AMD EPYC).", "r²SCAN+U+SOC single point with density of states (20 atoms, 4×4×4 k-mesh, 8×8×8 k-mesh for the density of states): 5.8 min on 16 vCPUs (Intel Xeon).", "Together these used 28 vCPU-hours."]}}